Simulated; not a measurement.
{"formula": "V3CrC", "space_group": "C2/m", "property": "relaxed structure and formation energy", "method": {"name": "r²SCAN", "program": "dft", "known_error": "On magnetic metals in our tests, it missed measured formation enthalpies by 0.08 eV per atom and volumes by 2% on average. Its competing phases and elements may have used any of our builds. Put on one zero, their energies agreed within 0.13 meV per atom in nine of ten, but about one magnetic run in fifty ended in another state."}, "notes": ["A learned potential took the relaxation's first steps, and DFT finished it. No distortion of lower symmetry was looked for, except any that an order of spins or orbitals brings, so the crystal may be unstable against one.", "The hull is built from a list of measured and predicted phases of these elements, in the same method. Most of those were relaxed by a learned potential and then loosely by DFT, which in a few left the potential's cell as it was.", "In our tests the cohesive energies of 22 transition metals missed by 0.4 eV per atom on average, and a compound carries its elements' errors in proportion.", "The states at the Fermi level are averaged over about 0.1 eV.", "A label such as V1 counts that element's sites, in the structure's order.", "The formation energy is relative to bcc V, antiferromagnetic bcc Cr and graphite.", "Our list of phases has no other structure of this formula, so none was compared.", "r²SCAN puts the magnetic metals Cr, Fe and Co too low in energy beside many of their compounds, so one that has been made can seem unstable, most of all where that element is among its competing phases. In our tests, the formation energies of CoSb, Co₂P, Zr₂Co, HfCo₂, FeGe, FeSi and Cr₃Si lay about 0.1 to 0.2 eV per atom above measured ones, but those of Pt's alloys with Cr or Fe (CrPt₃, FePt, FePt₃ and Fe₃Pt) lay about as far below."], "caution": "Some of these results are doubtful; see the notes after them.", "values": {"formation_energy_eV_per_atom": -0.262, "energy_above_hull_meV_per_atom": 82, "cohesive_energy_eV_per_atom": 5.28, "band_gap_eV": 0.0, "states_at_fermi_level_per_eV_per_atom": 0.35, "unenhanced_sommerfeld_coefficient_mJ_per_K2_per_mol_of_atoms": 0.82, "density_g_per_cm3": 6.21, "volume_Å3_per_atom": 11.59, "magnetic_order": "antiferromagnetic", "kind_of_order_is_decided_in_this_method": true, "net_moment_μB_per_formula_unit": 0.0, "dimensions_of_bonding": 3, "is_polar": false, "nearest_neighbours_Å": {"V–C": 1.96, "V–Cr": 2.43}, "neighbours": {"V1": "2 C at 1.96 and 1.99 Å (89° apart), 3 Cr (2 at 2.53 and 1 at 2.65 Å) and 10 V at 2.73 to 2.97 Å", "V2": "1 C at 1.97 Å, 5 Cr (2 at 2.43, 1 at 2.49 and 2 at 3.01 Å) and 8 V at 2.52 to 2.97 Å", "V3": "3 C (1 at 2.00 and 2 at 2.06 Å), 2 Cr at 2.68 and 3.20 Å and 11 V at 2.80 to 2.95 Å", "Cr": "10 V (7 at 2.43 to 2.68 and 3 at 3.01 to 3.20 Å) and 3 Cr (1 at 2.57 and 2 at 3.02 Å)", "C": "6 V at 1.96 to 2.06 Å [CV₆ octahedron]"}, "lowest_mixture_of_other_formulas": [{"formula": "V2C", "space_group": "Pnma", "share_of_atoms": 0.6, "formation_energy_eV_per_atom": -0.572, "structure_is_by_analogy": true}, {"formula": "Cr", "share_of_atoms": 0.2}, {"formula": "V", "share_of_atoms": 0.2}], "energy_above_that_mixture_meV_per_atom": 82}, "structure": {"cell": {"a": 9.123, "b": 4.12, "c": 6.675, "beta": 112.48}, "sites": [["V", "4i", 0.1077, 0, 0.2172], ["V", "4i", 0.1383, 0, 0.6445], ["V", "4i", 0.3648, 0, 0.0698], ["Cr", "4i", 0.3806, 0, 0.5578], ["C", "4i", 0.1278, 0, 0.9346]], "relaxed_in": "r²SCAN", "before_relaxation": {"source": "a calculated one from the Alexandria database", "space_group": "C2/m", "cell": {"a": 9.149, "b": 4.126, "c": 6.714, "beta": 112.68}, "sites": [["V", "4i", 0.109, 0, 0.2179], ["V", "4i", 0.1389, 0, 0.6449], ["V", "4i", 0.3653, 0, 0.0706], ["Cr", "4i", 0.3812, 0, 0.5573], ["C", "4i", 0.1277, 0, 0.934]]}}, "notes_on_the_results": {"notes": ["Through its 2 C, V1 shares an edge with 1 V, and corners with 8 V (V–C–V 87 to 178°). Through its 1 C, V2 shares corners with 5 V (V–C–V 87 to 178°). Through its 3 C, V3 shares edges with 2 V, and corners with 11 V (V–C–V 88 to 177°). That count leaves out Cr.", "The V₂C in the mixture lies 9 meV per atom below a measured form, which is in space group Pbcn (COD 1533881).", "Only some starts reach its moments, and DFT often gives such a metal moments that the real one lacks, so this one's may not be real."]}, "run_times": {"relaxation_and_ground_state": ["The learned potential PET-OMat, first guess at the structure, which DFT may not use (10 atoms): 12 s on 4 vCPUs (Intel Xeon).", "r²SCAN single point, 19 runs (spin-polarised): from 4 s (10 atoms, 100 k-points) to 77 s (10 atoms, 400 k-points, light settings) on 16 vCPUs, summing to 6.1 min.", "r²SCAN single point, 28 runs: from 10 s (10 atoms, 400 k-points, light settings) to 3.6 min (20 atoms, 200 k-points, spin-polarised, light settings) on 4 vCPUs, summing to 25 min.", "r²SCAN single point, 4 runs (20 atoms, spin-polarised, light settings): from 3 s (225 k-points) to 4 s (240 k-points) on one H100 GPU, summing to 15 s.", "r²SCAN relaxation, 4 runs (10 atoms): from 14 s (384 k-points, 8 steps) to 56 s (288 k-points, spin-polarised, 9 steps) on 16 vCPUs, summing to 2.2 min.", "r²SCAN relaxation, 3 runs: from 4 s (10 atoms, 384 k-points, 6 steps) to 6 s (10 atoms, 288 k-points, spin-polarised, 9 steps) on one H100 GPU, summing to 15 s.", "r²SCAN relaxation, 2 runs (10 atoms, 288 k-points, spin-polarised, 9 steps): 2.9 to 7.7 min each on 4 vCPUs.", "r²SCAN single point (10 atoms, 405 k-points, spin-polarised, light settings): 30 s on one H100 GPU.", "r²SCAN single point, 3 runs (10 atoms, 405 k-points, spin-polarised, light settings): 95 s to 5.1 min each on 4 vCPUs (Intel Xeon), summing to 11 min.", "r²SCAN single point, 3 runs (10 atoms, 405 k-points, spin-polarised, light settings): 31 to 45 s each on 16 vCPUs, summing to 1.8 min.", "r²SCAN single point with band energies (20 atoms, 400 k-points, bands at 282 k-points, spin-polarised): 52 s on 16 vCPUs (AMD EPYC).", "Together these used 6.0 vCPU-hours and 59 s of an H100."]}}